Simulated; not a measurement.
{"formula": "Au2HfAl", "space_group": "P6_3/mmc", "property": "electric field gradients and quadrupole couplings", "method": {"name": "r²SCAN", "program": "dft", "known_error": "These runs use's own PAW data, which differ from the ground state's."}, "notes": ["The gradients are for atoms at rest. Vzz is the tensor's principal value of largest size. A coupling is the size of eQVzz/h, for the isotope's tabulated quadrupole moment Q (Stone, IAEA, INDC(NDS)-0833, 2021).", "Spin–orbit coupling is left out, which can move the gradients at and beside Au and Hf. In our tests it moved some heavy elements' by next to nothing, and Bi's in Bi₂Se₃ by over half."], "caution": "Some of these results are doubtful; see the notes after them.", "structure": {"cell": {"a": 4.414, "c": 8.628}, "sites": [["Au", "4f", "1/3", "2/3", 0.5893], ["Hf", "2c", "1/3", "2/3", 0.25], ["Al", "2a", 0, 0, 0]], "relaxed_in": "r²SCAN", "starting_structure": "a calculated one from the Alexandria database"}, "values": {"sites": {"Au": {"Vzz_1e21_V_per_m2": 1.16, "asymmetry": 0.0, "Vzz_axis": "along c (along its bonds to Au and Hf)", "isotope": "197Au", "quadrupole_coupling_size_MHz": 15.4, "highest_NQR_line_MHz": 7.7}, "Hf": {"Vzz_1e21_V_per_m2": -11.2, "asymmetry": 0.0, "isotope": "177Hf", "quadrupole_coupling_size_MHz": 915, "highest_NQR_line_MHz": 196}, "Al": {"Vzz_1e21_V_per_m2": 1.9, "asymmetry": 0.0, "isotope": "27Al", "quadrupole_coupling_size_MHz": 6.73, "highest_NQR_line_MHz": 2.02}}}, "ground_state": {"method": "r²SCAN", "program": "dft", "energy_above_hull_meV_per_atom": 54, "magnetic_order": "none"}, "notes_on_the_results": {"notes": ["By Löwdin's projections in the DFT code, Au's d orbitals hold 9.53 electrons, and dxy + dx²−y² − (dxz + dyz)/2 − dz² is +0.01, with z along the axis of Vzz. These counts move charge from anions to cations, so they compare only between sites with like neighbours, and to about 0.03 electron. A positive imbalance makes Vzz more positive, but uneven p orbitals, which aren't counted, often outweigh it.", "The gradient at Au is less sure than the known error says. Those of linear gold(I) were 11 to 38% too small, and those of square-planar gold(III) up to 1.9 mm/s off, most of all where the measured one is near zero.", "At Hf and Al, a coarser mesh of k-points may change the gradient by up to a quarter, or by 0.04 × 10²¹ V/m² where it is small."]}, "run_times": {"this_property": ["r²SCAN single point with electric field gradients (8 atoms, 3,610 k-points): 91 s on 4 vCPUs (Intel Xeon).", "r²SCAN single point with electric field gradients on a coarser k-mesh as a check (8 atoms, 1,800 k-points): 43 s on 4 vCPUs (Intel Xeon).", "r²SCAN single point (8 atoms, 726 k-points): 26 s on 4 vCPUs (Intel Xeon).", "Together these used 11 vCPU-minutes."]}}